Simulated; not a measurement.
{"formula": "Bi2InSe4", "space_group": "R-3m", "property": "Bader charges", "method": {"name": "r²SCAN+rVV10, with Bader's analysis of the density", "program": "our DFT code", "known_error": "In our tests on over 100 crystals, our DFT code's and VASP's mean charges of an element differed by 0.01 e in the median, and by about 0.3 e at most, in perchlorates, where our DFT code's match a calculation with all the electrons."}, "notes": ["Sites are numbered by element in the order of the structure's list, and are given only where an element's atoms differ by 0.05 e or more.", "A Bader charge is not an oxidation state: in a salt it's usually smaller, and in an alloy it also counts how the atoms share the space.", "Our own script averages the atoms' charges, and gives any maximum of the density on a bond between two like atoms of a non-metal or metalloid to those atoms.", "Electrons between the atoms, as in an electride, count as an atom's unless the density has a maximum there.", "The values leave out spin–orbit coupling."], "structure": {"cell": {"a": 4.154, "c": 38.913}, "sites": [["Bi", "6c", 0, 0, 0.4261], ["In", "3a", 0, 0, 0], ["Se", "6c", 0, 0, 0.1322], ["Se", "6c", 0, 0, 0.2917]], "relaxed_in": "r²SCAN+rVV10", "starting_structure": "a calculated one from the Alexandria database"}, "values": {"mean_charges_e": {"Bi": 1.04, "In": 0.97, "Se": -0.76}, "charges_of_unlike_sites_e": {"Se1": -0.64, "Se2": -0.89}, "mean_basin_volumes_Å3": {"Bi": 24.8, "In": 20.1, "Se": 31.0}}, "ground_state": {"method": "r²SCAN+rVV10", "program": "our DFT code", "energy_above_hull_meV_per_atom": 65, "magnetic_order": "none"}, "run_times": {"this_property": ["Our DFT code, r²SCAN+rVV10 single point with Bader charges (7 atoms, 432 k-points): 23 s on 4 vCPUs (AMD EPYC)."]}}